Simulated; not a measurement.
{"formula": "CuSi2P3", "space_group": "Cc", "property": "point defect", "of": {"defect": "Al on Si's site", "site": ["Si", "4a", 0.0054, 0.249, 0.497]}, "method": {"name": "HSE06 supercell at one k-point, with the atoms held where r²SCAN left them after a search in PBEsol, and corrected for its size", "program": "VASP 6.6.1, with our DFT code for the band gap and the permittivities, and pydefect 0.10.1 for the correction", "known_error": "Only two deep acceptors' levels were checked, which were 0.06 and 0.13 eV deeper than measured."}, "notes": ["Charges from +1 to −1 were calculated, in a supercell of 48 atoms whose images lie 9.8 Å apart. There, at one mean-value k-point, away from Γ, VASP relaxed eight defect structures with PBEsol, and then, with r²SCAN, the best at each charge that the defect held. A relaxation stops, often at its first step in the second functional, once it is predicted to gain under 4 meV more in the first or 8 meV in the second, and that gain is counted. One that runs out of steps may have up to 50 meV left. The size correction (after Kumagai and Oba) uses a static permittivity of 12.4 to 13.1 by axis, from our DFT code's perturbation theory with r²SCAN. That functional gives this crystal a direct gap of only 0.52 eV, so the permittivity is a rough one, from a coarse k-mesh that avoids the points of high symmetry. Of two sites it is on the one that is lowest at a charge of −1, by 0.07 eV in PBEsol. Its other charges were started only there, and on another site its levels may differ.", "Only the nearest neighbours are listed, so longer bonds may be left out.", "A shallow level's depth isn't the hybrid's own, since the model takes its mass and permittivity from the study in r²SCAN."], "caution": "Some of these results are doubtful; see the notes after them.", "structure": {"cell": {"a": 6.383, "b": 11.104, "c": 6.389, "beta": 109.06}, "sites": [["Cu", "4a", 0, 0.0859, 0], ["Si", "4a", 0.0054, 0.249, 0.497], ["Si", "4a", 0.4834, 0.0824, 0.4958], ["P", "4a", 0.1176, 0.0832, 0.3729], ["P", "4a", 0.1245, 0.2526, 0.8769], ["P", "4a", 0.1267, 0.4183, 0.374]], "relaxed_in": "r²SCAN", "starting_structure": "a calculated one from the Alexandria database"}, "values": {"host_band_gap_eV": 0.98, "stable_charges": [0, -1], "transition_levels": [{"charges": "0/-1", "above_valence_band_eV": 0.05, "below_conduction_band_eV": 0.93, "kind": "shallow acceptor"}]}, "ground_state": {"method": "r²SCAN", "program": "our DFT code", "energy_above_hull_meV_per_atom": 0, "magnetic_order": "none"}, "notes_on_the_results": {"notes": ["VASP then ran HSE06 on two of the defect's structures and on the perfect cell, with the atoms held. Those are the states that were stable in r²SCAN or might become so, and the hybrid hasn't tested any other charge. The valence-band top is the perfect cell's highest level, moved by r²SCAN's step from its k-point to the true top, and the gap of 1.0 eV is HSE06's by our DFT code.", "As the Fermi level rises through the gap, the defect's charge goes from 0 to −1. (0/−1) is shallow: no deeper state of its hole was found, and a hydrogen-like model with a calculated band mass of 0.55 free-electron masses binds it by roughly 0.046 eV. No positive state was found to be stable in the gap.", "Counting from the valence-band top, the study from r²SCAN's energies, in the same gap, has (0/−1) shallow, about 0.046 eV from the valence-band top by a hydrogen-like model.", "At a charge of −1, it has 4 P at 2.28 to 2.37 Å, where Si had 4 P at 2.21 to 2.30 Å.", "In HSE06 some of the charge is in a band at a charge of 0, so that state is left out.", "These further numbers aren't settled. A state at a charge of 0 isn't counted, since some of the charge is in a band. If it is counted, then by HSE06's own states, at 0 and −1, (0/−1) lies 0.28 eV above the valence-band top. The energy of so spread a hole depends on the cell. At its one k-point, the perfect crystal's highest filled level lies 0.05 eV below the valence-band top, and the hole gains up to 0.15 eV by exchange with itself.", "The remaining notes are on the crystal's structure and ground state.", "At its size, the gap in r²SCAN is typically 20 to 40% too narrow, by our tests, and can be under half the real one."]}, "run_times": {"this_property": ["Our DFT code, r²SCAN single point (12 atoms, 36 k-points): 8 s on 4 vCPUs (AMD EPYC).", "Our DFT code, HSE06 single point with band energies (12 atoms, 80 k-points, bands at 4 k-points): 1.9 min on 16 vCPUs (AMD EPYC).", "Our DFT code, r²SCAN single point with band energies (12 atoms, 100 k-points, bands at 4 k-points): 13 s on 4 vCPUs (AMD EPYC).", "Our DFT code, r²SCAN DFPT permittivity and Born charges with their ground state (12 atoms, 36 k-points): 66 s on 16 vCPUs (AMD EPYC).", "Our DFT code, r²SCAN DFPT Γ-point phonons with their ground state (12 atoms, 36 k-points): 7.7 min on 16 vCPUs (AMD EPYC).", "pydefect, finite-size charge corrections, 8 runs: 2 to 3 s each on 4 vCPUs, summing to 17 s.", "Its runs, timed or not, include those on the perfect crystal, and the semilocal search for the defect's structures."]}}